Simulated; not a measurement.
{"formula": "W4Mo5", "space_group": "I4/mmm", "property": "plasma frequency and Fermi velocity", "method": {"name": "r²SCAN", "program": "The DFT code and BoltzTraP2 26.3.1", "known_error": "In our tests on 28 metals, its plasma frequencies missed the measured ones by 13% in the median and were mostly too high, most of all in the magnets Fe and FeSn, at 1.7 and 2.6 times the measured."}, "notes": ["BoltzTraP2 interpolated the bands from 2418 irreducible k-points. The sums over the Fermi surface are at 300 K, without spin–orbit coupling. The plasma frequency is Drude's, unscreened. All electrons are taken to have one mean free path λ, which isn't calculated. Correlations that make electrons heavier are left out."], "structure": {"cell": {"a": 9.477, "c": 3.158}, "sites": [["W", "8i", 0.333, 0, 0], ["Mo", "2a", 0, 0, 0], ["Mo", "8h", 0.3335, 0.3335, 0]], "relaxed_in": "r²SCAN", "starting_structure": "a calculated one from the Alexandria database"}, "values": {"plasma_frequency_eV": 7.41, "rms_fermi_velocity_1e5_m_per_s": 8.48, "resistivity_times_mean_free_path_1e-16_ohm_m2": 8.11, "lowest_plasma_frequency_eV": 7.27, "highest_plasma_frequency_eV": 7.68, "resistivity_times_mean_free_path_along_best_axis_1e-16_ohm_m2": 7.54, "resistivity_times_mean_free_path_along_worst_axis_1e-16_ohm_m2": 8.43}, "ground_state": {"method": "r²SCAN", "program": "dft", "energy_above_hull_meV_per_atom": 12, "magnetic_order": "none"}, "notes_on_the_results": {"notes": ["The plasma frequency is 7.27 eV in the ab plane and 7.68 along c, with a root mean square of 7.41. On their own k-mesh, these sums have 0.46 states per eV and atom at the Fermi level.", "The resistivity times λ is 8.43 × 10⁻¹⁶ Ω m² in the ab plane and 7.54 along c, with a harmonic mean of 8.11."]}, "run_times": {"this_property": ["r²SCAN single point with band energies (9 atoms, 375 k-points, bands at 78 k-points): 16 s on 4 vCPUs (AMD EPYC).", "r²SCAN single point with band energies, 10 runs (9 atoms, 375 k-points): from 8 s (bands at 159 k-points) to 23 s (bands at 997 k-points) on 16 vCPUs (AMD EPYC), summing to 2.4 min.", "BoltzTraP2, band interpolation and Boltzmann transport, 5 runs (9 atoms): from 20 s (15 bands, 78 irreducible k-points) to 74 s (15 bands, 2,418 irreducible k-points) on 4 vCPUs (AMD EPYC), summing to 2.8 min.", "Together these used 50 vCPU-minutes."]}}